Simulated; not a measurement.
{"fragment": "CCHCC", "formula": "C4H", "face": "HfSi(210)", "about": "Part of a network of reactions for the thermal atomic layer deposition of HfSi on itself. The slab was cut from the crystal at rev-vdW-DF2's lattice (a = 6.878, b = 3.778, c = 5.234 Å), and is 6.0 Å thick, with its lowest 42% of atoms held and Si outermost. In rev-vdW-DF2 it had the lowest surface energy of 39 endings of 9 low-index faces that aren't polar, each in its smallest cell, at chemical potentials midway between those of the film's equilibria with its two neighbouring solids. In rev-vdW-DF2's tests of this slab with Cl, CO and an adatom, a finer k-mesh than the energies' moved an energy of adsorption by up to 0.004 eV (0.2%), a wider cell (where the site was the same) by 0.009 eV (0.5%), and more held layers by 0.07 eV (4.1%), where the percentages are of those energies' mean size.", "method": "Plane-wave PAW DFT. rev-vdW-DF2 made the structures and vibrations, from starts that learned potentials proposed, and r²SCAN+rVV10, optB88-vdW and RPBE are single points on those structures. optB88-vdW is close kin to rev-vdW-DF2, so their agreement shows little, and RPBE has no dispersion, so it binds large fragments too weakly. A star marks what is adsorbed. Each fragment is alone in its cell on a clean face, where a film that grows is crowded and rough. Energies are electronic, with no zero-point energy unless they say so. The slab is Hf24Si24, with its lowest 20 atoms held, in a cell of 1.07 nm² by 22.5 Å, with a dipole correction. Its k-mesh is 2×2 shifted for structures and 3×3 for energies, which are extrapolated from a Gaussian smearing of 0.2 eV. Each energy had a search for lower electronic states. rev-vdW-DF2's also tested for a magnet, and the other methods have spin only where it found one. Free molecules and solids were relaxed in rev-vdW-DF2 too, in cells and meshes of their own, and each method has one cutoff for them and the slab. Atoms count as bonded within 1.22 times the sum of their covalent radii plus 0.1 Å, and hollows of different stacking aren't told apart. Wavenumbers are with the slab held still, so by the reduced mass the stretch of a bond to one of its atoms is too low, by up to about half where that atom is much the lighter.", "search": "The learned potential PET-MAD relaxed 112 starts, which were made by docking it at random sites. It then tried 64 changes to the lowest. Another learned potential relaxed 144 more starts. DFT relaxed 5 of the proposed structures.", "known_errors": ["Against 9 binding energies of H, O and small molecules on Ru, Rh and Ir, derived from measurements, the mean absolute error was 0.33 eV (29% of the mean size) in rev-vdW-DF2, 0.49 (43%) in r²SCAN+rVV10, 0.33 (29%) in optB88-vdW and 0.29 (25%) in RPBE. In rev-vdW-DF2, all of them were too strong. RPBE's error is mostly that of NH₃ and two alkanes, which it binds too weakly or not at all. In rev-vdW-DF2, 7 differences between them of over 0.2 eV (0.61 on average) were 25% off, and 100% had the right sign. So rev-vdW-DF2 missed our pass mark (0.2 eV and 25%, with differences under 50% off and 85% right in sign). Trends between faces are barely tested. No measured case had a halogen, a precursor or a large ligand, or was on Mo or a compound.", "A random 75 early fragments were searched again, about three times as hard and from another seed. In rev-vdW-DF2 that found a state over 0.1 eV lower (3% of a mean formation energy) in 6 of them, by at most 0.8 eV. The larger ones among them had had about 50 to 65 starts on PET-MAD, where later ones have 112."], "first_starts_that_became_something_else_on_PET-MAD": {"cyclo[C(C)CCH]*": 3, "cyclo[CCCCH]*": 2, "CHCCC*": 1, "[C]1[C]2[C][CH]12*": 1}, "formation_energy_eV": {"reaction": "4 CH4(g) → CCHCC* + 7.5 H2(g)", "rev-vdW-DF2": 5.86, "r²SCAN+rVV10": 6.6, "optB88-vdW": 5.86, "RPBE": 7.25, "range": "1.39 eV, 22% of their mean size (0.74 eV without RPBE)", "signs": "agree"}, "in_rev-vdW-DF2": {"bonded": "C to 2 Hf and 1 Si (×2); C to 2 Hf; C to 1 Hf", "bonds_to_the_slab_Å": {"C1–Si(s)": [1.95], "C1–Hf(s)": [2.24, 2.32], "C2–Hf(s)": [2.35, 2.36], "C3–Hf(s)": [2.47], "C5–Si(s)": [1.93], "C5–Hf(s)": [2.17, 2.53]}, "own_bonds_Å": {"C1–C2": 1.42, "C2–C3": 1.47, "C3–H4": 1.1, "C3–C5": 1.4}, "bader_charge_e": -2.98, "bader_charges_e": {"C1": -1.19, "C2": -0.5, "C3": -0.11, "H4": 0.05, "C5": -1.22}, "work_function_eV": {"clean": 4.4, "with_it": 4.63}, "d_band_centre_of_the_bonded_atoms_when_clean_eV": 1.39, "largest_move_of_a_slab_atom_Å": 0.34, "wavenumbers_cm-1": "234 305 312 394 430 442 502 539 690 833 994 1158 1195 1314 2975", "poses_and_their_eV_above_it_on_the_structures_mesh": [["C to 2 Hf and 1 Si (×2); C to 2 Hf; C to 1 Hf", 0.0], ["C to 2 Hf and 1 Si (×2); C to 1 Hf (×2)", 0.08], ["C to 2 Hf; C to 1 Hf (×2); C to 2 Hf and 1 Si", 0.2], ["C to 2 Hf and 1 Si (×3); C to 1 Hf", 0.27], ["C to 2 Hf and 1 Si (×2); C to 1 Hf", 0.3]], "structure_Å": "C1 0.00 0.00 0.55; C2 1.09 -0.75 1.04; C3 2.20 0.05 1.57; H4 1.95 0.91 2.21; C5 3.47 -0.06 0.99; Si(s) -0.86 -0.82 -1.00; Hf(s) 1.80 0.48 -0.83; Hf(s) -1.18 1.70 -0.31; Hf(s) 1.02 -2.70 -0.30; Hf(s) 5.03 0.69 -0.32; Si(s) 3.47 -1.70 -0.03"}, "run_times": ["a search for a fragment's poses with the learned potential PET-MAD (53 atoms): 238 s on 16 vCPUs (Intel Xeon).", "relaxations with a learned potential, and not DFT (53 atoms): 23 s on one shared H100.", "rev-vdW-DF2 relaxation of a slab, 6 runs (48 to 53 atoms): 54 to 163 s each on 16 vCPUs (AMD EPYC, Intel Xeon).", "rev-vdW-DF2 single point on a slab, with a search for lower electronic states, 4 runs (48 to 53 atoms): 25 to 248 s each on 16 vCPUs (AMD EPYC, Intel Xeon).", "r²SCAN+rVV10 single point on a slab, with a search for lower electronic states, 2 runs (48 to 53 atoms): 90 to 445 s each on 16 vCPUs (AMD EPYC, Intel Xeon).", "optB88-vdW single point on a slab, with a search for lower electronic states, 2 runs (48 to 53 atoms): 50 to 141 s each on 16 vCPUs (AMD EPYC, Intel Xeon).", "RPBE single point on a slab, with a search for lower electronic states, 2 runs (48 to 53 atoms): 24 to 36 s each on 16 vCPUs (AMD EPYC, Intel Xeon).", "rev-vdW-DF2 force constants of an adsorbate by finite differences in the DFT code (53 atoms): 695 s on 16 vCPUs (Intel Xeon)."]}